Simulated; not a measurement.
{"formula": "K3Ba2NpS6", "space_group": "C2/m", "property": "Mössbauer parameters", "of": {"nucleus": "237Np"}, "method": {"name": "r²SCAN+rVV10", "program": "dft", "known_error": "In our tests its isomer shifts missed 6 measured ones by 6 mm/s on average, of a range of 92."}, "notes": ["The parameters are for atoms at rest. They are calculated with harder PAW data than usual. Velocities are for the γ ray of 59.54 keV. The coupling is eQVzz, for the ground level's tabulated quadrupole moment Q of +3886 mb (Stone, IAEA, INDC(NDS)-0833, 2021).", "The isomer shift is against NpAl₂, from the density at the nucleus by a straight line that is fitted to the measured shifts of 6 sites. So few sites, of which only one is in a metal, make the known error itself unsure. The one of Np(VI) was missed by 16 mm/s when it was left out of the fit. We haven't compared this nucleus's calculated couplings with measured ones.", "Spin–orbit coupling is left out, which can move the gradients at and beside Np. In our tests it moved some heavy elements' by next to nothing, and Bi's in Bi₂Se₃ by over half.", "The gradients are those of the magnetic state, whose order, uneven filling of the orbitals or slight distortion can give a site a gradient or an asymmetry that the structure's symmetry forbids.", "The remaining notes are on the crystal's structure and ground state.", "A partly filled 5f shell has several states in r²SCAN, and a calculation can end in one that is up to 0.1 eV per atom above the lowest, with another gap and another ranking of the magnetic orders.", "The ground state's moments on neptunium are the spins alone, without the orbital moments that spin–orbit coupling brings. The real moments on neptunium, and their order, may be quite different, or they may vanish.", "r²SCAN puts the filled 5f levels of neptunium too high and the empty ones too low, so the real gap may be much wider than r²SCAN's.", "r²SCAN+rVV10 can choose the wrong magnetic order, or give one to a crystal that really has none."], "caution": "The crystal's structure or ground state is in some doubt; see the notes after the results.", "values": {"sites": {"Np": {"isomer_shift_mm_per_s": -19, "quadrupole_coupling_mm_per_s": null}}}, "structure": {"cell": {"a": 7.585, "b": 13.115, "c": 7.646, "beta": 109.63}, "sites": [["K", "2a", 0, 0, 0], ["K", "4g", 0, 0.3293, 0], ["Ba", "4h", 0, 0.1671, 0.5], ["Np", "2d", 0, 0.5, 0.5], ["S", "4i", 0.2882, 0, 0.71], ["S", "8j", 0.2163, 0.356, 0.7153]], "relaxed_in": "r²SCAN+rVV10", "starting_structure": "a calculated one from the Alexandria database"}, "ground_state": {"method": "r²SCAN+rVV10", "program": "dft", "energy_above_hull_meV_per_atom": 31, "magnetic_order": "antiferromagnetic", "kind_of_order_is_decided_in_this_method": false}, "notes_on_the_results": {"notes": ["At Np the calculation gives a quadrupole coupling eQVzz of +13.29 mm/s, from Vzz = +6.79 at 51° to its shortest bond (to S) and η = 0.13, with Vzz in 10²¹ V/m².", "No quadrupole coupling is given as a value, since the f shell may be partly filled, and this calculation can't be relied on for which of its orbitals are filled.", "No hyperfine field is given, since at Np it usually comes mostly from the 5f electrons' orbital moment, which needs spin–orbit coupling.", "The remaining notes are on the crystal's structure and ground state.", "The magnetic order is undecided, since the lowest states are too close to rank with confidence. The spins lie 7.6 Å or more apart and hardly couple, so they would be paramagnetic at all but the lowest temperatures.", "The gap depends on the order: in r²SCAN+rVV10 and on the same k-points, another state, with a net moment of 2.0 μB per formula unit, has a gap that is 0.14 eV narrower."]}, "run_times": {"this_property": ["r²SCAN+rVV10 single point with electric field gradients (24 atoms, 75 k-points, spin-polarised, 800 eV cutoff): 4.2 min on 16 vCPUs (AMD EPYC)."]}}